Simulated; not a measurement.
{"title": "the first reaction of H• near the Si–Si back bond of (*Si)₂(*SiH)SiH, on Si(100)-(2×1), with one H on each dimer atom", "sort": "an etchant's first reaction at a bond", "process": "chemical etching, by neutral molecules or atoms in a vacuum, with no ions, light or solvent", "equation": "the surface + H(g) → H (on its neighbour Si41), with the surface's Si37–Si41 parted", "notation": "A star marks an atom that is bound to the rest of the solid, a dot a dangling bond, and (g) one molecule or atom in the gas.", "surface": "Si(100)-(2×1), with one H on each dimer atom.", "molecules": ["H, hydrogen atom"], "method": {"slab": "The slab was cut from the bulk crystal, with 7 atomic layers and an H-capped back. The lowest 2 layers and their H are held. For this record DFT relaxed all but the 32 held atoms of the slab's 80 (Si₅₆H₂₄), in a periodic cell of 10.87 by 10.87 Å at 90° (1.18 nm²) that is 25 Å high.", "dft": "Plane-wave PAW DFT, with a cutoff of 510 eV (around which the plane waves fade out), a 2×2 mesh of k-points shifted from Γ by 0.5 and 0.5 of a step, Gaussian smearing of 0.01 eV and a dipole correction. Each gas is one molecule in a box, at the same cutoff. Structures were converged on r²SCAN+rVV10's own forces, to 0.03 eV/Å unless a doubt says otherwise, by our optimiser, in which a learned potential only chooses the next point. Each energy is then a single point with a search for lower electronic states, magnetic ones included. The values in HSE06-D3(BJ), rev-vdW-DF2 and RPBE are such single points on r²SCAN+rVV10's structures, and not those methods' own minima or saddles. RPBE has no dispersion term, so can put a state that dispersion binds, as it does a large adsorbed molecule, far too high.", "search": "Paths were searched with the potential PET-MAD (PET-MAD-S 1.6, learned from r²SCAN without spin), with D3(BJ) added. From 3 choices of reacting atoms it relaxed 80 poses with the bonds half made, tried to climb from 5 of them to saddles, and drove the bonds from 10 other starts, and found 5 paths, repeats included. The choices were of these sorts: at the reacting atom; at its neighbour. One of the lowest paths was then tried in DFT. A lower path, or another reaction altogether, may exist. Any barrier between the gas and the path's start wasn't searched for in DFT. Beside those counts, a second search from 25 new starts, with another learned potential, offered DFT no further path. Paths that begin after some other reaction were refused.", "clusters": "A value “on a cluster” is the slab's in HSE06-D3(BJ), plus the named method's less HSE06-D3(BJ)'s on H19Si10, which is cut from each structure around the reacting atoms, with H on its 14 cut bonds. A gas is its own cluster. Those runs are the DFT code's, all-electron and scalar-relativistic, with the functionals in x2c-TZVPPall with added diffuse functions, and with no counterpoise correction. CCSD(T) is on restricted Hartree–Fock orbitals, with a frozen core and frozen natural orbitals, in x2c-TZVPPall, and MP2 adds the step to x2c-QZVPPall with diffuse functions, without extrapolating. Whatever the cluster leaves out, such as most of a molecule's binding by dispersion, stays the hybrid's. As a test of the cut, the change from r²SCAN+rVV10 to HSE06-D3(BJ) in the reaction energy differs by 0.03 eV between cluster and slab, or 3% of that value.", "zero_point_terms": "They are harmonic, from the vibrations of 8 atoms at and around the reacting bonds, with all the others held.", "warnings": "The optimiser's points go through the program's interface for dynamics, which can warn of a trajectory's energy whenever the search jumps to an unrelated structure. A real change of electronic state at a given structure shows against its single point, and is then listed as a doubt."}, "known_errors": ["For five abstractions of H from silanes and germane by H or Br atoms in the gas, whose measured activation energies are 0.03 to 0.22 eV, r²SCAN+rVV10 and HSE06-D3(BJ) gave no barrier, and CCSD(T) on r²SCAN+rVV10's paths was 67% too low, so all missed our mark. The highest step of one atom's removal didn't predict the measured activation energies of eight whole etches of Si and SiO₂, and missed our mark. Three of those, all by halogens or their atoms, had a stage for which no path to a stable product was found, and the other five were off by 0.8 eV on average (about 80%).", "In a random 44 steps with a whole barrier, a harder search from another seed moved that by a mean 0.04 eV (3%), and lowered no highest saddle by over 0.05 eV, but in two it found only a barrier 0.3 or 0.5 eV (5 or 48%) higher. Of eight with a partial or stray path, it lowered one by 1.05 eV (75% of those barriers' mean). Of 11 with no barrier, it gave a saddle in one. ", "Energies are electronic ones, extrapolated to no smearing, with no zero-point, thermal or entropy terms and no spin–orbit coupling. They hold for this slab and coverage, and the slab's size wasn't varied for this case.", "Only this bond was searched, so the etchant may react more easily at another. "], "doubts": ["Semilocal DFT spreads an unpaired electron too widely, which usually lowers a radical's barriers, and can remove them.", "This is the flat monohydride, whereas a wafer that was last cleaned in HF is rougher and richer in H.", "Some of these results are doubtful; see the notes after them."], "reacting_bonds": {"mechanism_searched": "A search for the cleavage of just this bond found no path from the whole etchant and surface. So this one asked only for the radical's binding to either of its atoms, and the equation tells what followed. A further try then did find a path for that cleavage, which has a record of its own.", "how_the_search_began": "at its neighbour", "bonds_to_form": ["Si41–H81"]}, "outcome": "No barrier was found along this path. DFT followed it downhill to the reacted state. It starts 0.08 eV below the reactants apart, with the gas's nearest atom 2.4 Å from one of the surface's.", "values": [{"quantity": "barrier from the path's start to its end", "definition": "No saddle was found, in r²SCAN+rVV10. The other methods didn't test that.", "eV": {"r²SCAN+rVV10": 0.0}}, {"quantity": "reaction energy", "definition": "The energy of the path's end less that of the reactants apart. It's negative where the step releases energy. The product is the minimum in which this path ends, and may not be the lowest.", "eV": {"r²SCAN+rVV10": -1.02, "CCSD(T) on a cluster": -0.9, "HSE06-D3(BJ)": -0.95, "rev-vdW-DF2": -1.11, "RPBE": -0.87, "ωB97M-V on a cluster": -0.96}, "agreement": "The slab's 3 methods with dispersion agree on the sign, and span 0.16 eV, or 16% of r²SCAN+rVV10's value. RPBE, without dispersion, has the same sign as r²SCAN+rVV10.", "zero_point_term_to_add_eV": {"r²SCAN+rVV10": 0.18}}], "states": {"about": "All of these are r²SCAN+rVV10's, unless a key names another method. An atom's number is its place in the cell, and a bonded neighbour is any atom within about 1.3 times the sum of the covalent radii, which at a saddle can be a mere contact. Energies count from the surface before the step, with any arriving gas far away. Stiff vibrations are the harmonic ones above 1300 cm⁻¹, of the atoms around the reacting bonds alone. Bader's charges are left out where their basins were doubtful, and on a slab with covalent bonds between like atoms, where their signs can mislead. Löwdin's are on another scale, and are too positive by the electrons that their orbitals miss, as their mean shows. Atoms' moments are Hirshfeld's. A slab's gap and edges are those of the whole thin slab at its k-points, surface states and underside included, so they aren't the material's own. Those points omit Γ, so they can overstate even the slab's gap, and serve only to compare states. The dipole is the whole cell's, and is positive where its positive end is on top.", "in_order": [{"state": "the surface before the step", "is": "a minimum", "stiff_vibrations_per_cm": [2157, 2160], "bonded_neighbours_Å": {"Si41": "Si37 2.35, Si50 2.36, Si49 2.36, Si34 2.38"}, "loewdin_charges_e": {"Si41": 0.02, "mean of all atoms": 0.04}, "gap_eV": {"r²SCAN+rVV10": 1.69, "HSE06-D3(BJ)": 2.12}, "band_edges_from_the_vacuum_eV": {"r²SCAN+rVV10": {"highest_filled": -5.24, "lowest_empty": -3.56}, "HSE06-D3(BJ)": {"highest_filled": -5.49, "lowest_empty": -3.37}}, "dipole_e_Å": 0.04}, {"state": "the arriving gas", "is": "an atom of H", "bonded_neighbours_Å": {"H81": "none"}, "loewdin_charges_e": {"H81": 0.0, "mean of all atoms": 0.0}, "moments_muB": {"molecule": 1.0, "H81": 1.0}}, {"state": "the path's start", "is": "no minimum, but the point from which DFT's free relaxation began, as the potential's search placed it", "energy_eV": -0.08, "lengths_Å": {"Si41–H81": 3.71}}, {"state": "the path's end", "is": "a minimum", "energy_eV": -1.02, "lengths_Å": {"Si41–H81": 1.51}, "stiff_vibrations_per_cm": [2021, 2144, 2146], "bonded_neighbours_Å": {"Si41": "H81 1.51, Si49 2.37, Si50 2.37, Si34 2.40", "H81": "Si41 1.51"}, "loewdin_charges_e": {"Si41": 0.09, "H81": -0.07, "mean of all atoms": 0.04}, "moments_muB": {"cell": 1.0, "Si37": 0.43}, "gap_eV": {"r²SCAN+rVV10": 0.81, "HSE06-D3(BJ)": 1.11}, "dipole_e_Å": -0.02, "other_bonds_since_the_reactants": "Si37–Si41 parted"}]}, "structures": {"about": "Positions in Å of the reacting groups and the atoms that hold them, with the vacuum along +z. The minima and saddles are r²SCAN+rVV10's. The slab is periodic in its plane, so two bonded atoms may be printed a cell apart.", "the path's start": "Si34 2.72 8.15 12.49; Si37 5.44 5.44 12.24; Si41 4.15 6.72 13.73; Si49 3.22 4.92 14.94; Si50 5.95 7.65 14.94; H81 3.32 7.50 17.26", "the path's end": "Si34 2.73 8.15 12.50; Si37 5.48 5.39 12.21; Si41 3.81 7.06 14.34; Si49 3.21 4.87 15.01; Si50 6.00 7.66 15.01; H81 3.06 7.81 15.42"}, "notes_on_the_results": {"doubts": ["By the path's end, Si37–Si41 parted too. The search didn't ask for that, and the energies include it."]}, "run_times": ["search for the step's paths with the learned potential PET-MAD and D3(BJ), 2 runs (81 atoms): 211 to 2,844 s each on 16 vCPUs (AMD EPYC, Intel Xeon).", "starts for a second search with the learned potential PET-MAD and D3(BJ), 2 runs (81 atoms): 78 to 125 s each on 8 vCPUs (AMD EPYC).", "searches for saddles and their ends with a learned potential, and not DFT, 2 runs (81 atoms): 40 to 45 s each on one shared H100.", "search for the lowest product with the learned potential PET-MAD and D3(BJ) (81 atoms): 194 s on 16 vCPUs (AMD EPYC).", "r²SCAN+rVV10 relaxation, with the learned potential PET-MAD choosing the steps, 4 runs (80 to 81 atoms): 22 to 133 s each on 16 vCPUs (AMD EPYC, Intel Xeon).", "r²SCAN+rVV10 single point, with a search for lower electronic states, 8 runs (80 to 81 atoms): 38 to 413 s each on 16 vCPUs (AMD EPYC, Intel Xeon).", "r²SCAN+rVV10 relaxation of a molecule in the DFT code, with the learned potential PET-MAD choosing the steps (1 atoms): 36 s on 8 vCPUs (AMD EPYC).", "r²SCAN+rVV10 single point of a molecule in the DFT code, with a search for lower electronic states (1 atoms): 39 s on 8 vCPUs (AMD EPYC).", "r²SCAN+rVV10 search for saddles and their ends in the DFT code, with the learned potential PET-MAD choosing the steps (81 atoms): 243 s on 16 vCPUs (AMD EPYC).", "rev-vdW-DF2 single point of a molecule in the DFT code, with a search for lower electronic states (1 atoms): 11 s on 8 vCPUs (AMD EPYC).", "RPBE single point of a molecule in the DFT code, with a search for lower electronic states (1 atoms): 8 s on 8 vCPUs (AMD EPYC).", "HSE06-D3(BJ) single point of a molecule in the DFT code, with a search for lower electronic states (1 atoms): 8 s on 8 vCPUs (AMD EPYC).", "rev-vdW-DF2 single point, with a search for lower electronic states, 3 runs (80 to 81 atoms): 26 to 83 s each on 16 vCPUs (AMD EPYC, Intel Xeon).", "RPBE single point, with a search for lower electronic states, 3 runs (80 to 81 atoms): 30 to 71 s each on 16 vCPUs (AMD EPYC).", "HSE06-D3(BJ) single point, with a search for lower electronic states, 2 runs (80 to 81 atoms): 12 to 15 s each on one H200.", "r²SCAN+rVV10 force constants by finite differences in the DFT code, 4 runs (80 to 81 atoms): 239 to 2,510 s each on 16 vCPUs (AMD EPYC, Intel Xeon).", "r²SCAN+rVV10 force constants by finite differences in the DFT code (1 atoms): 29 s on 8 vCPUs (AMD EPYC).", "single points of a molecule or a capped cluster in HSE06-D3(BJ), ωB97M-V, r²SCAN+rVV10, in a triple-zeta basis, in the DFT code, 5 runs (1 to 29 atoms): 4 to 100 s each on 8 vCPUs (AMD EPYC, Intel Xeon).", "CCSD(T) of a molecule or a capped cluster in a triple-zeta basis, with MP2 in a quadruple-zeta one, in the DFT code, 4 runs (25 to 29 atoms): 69 to 706 s each on 32 vCPUs (AMD EPYC, Intel Xeon).", "CCSD(T) of a molecule or a capped cluster in a triple-zeta basis, with MP2 in a quadruple-zeta one, in the DFT code (1 atoms): 3 s on 8 vCPUs (AMD EPYC).", "search for open lines to the bond with the learned potential PET-MAD and D3(BJ) (81 atoms): 289 s on 16 vCPUs (AMD EPYC).", "r²SCAN+rVV10 search for a direct attack in the DFT code, with the learned potential PET-MAD choosing the steps, 5 runs (81 atoms): 514 to 1,792 s each on 16 vCPUs (AMD EPYC, Intel Xeon).", "first guesses at the step's saddles with the learned potential PET-MAD and D3(BJ) (81 atoms): 89 s on 16 vCPUs (AMD EPYC).", "relaxations with a learned potential, and not DFT (81 atoms): 13 s on one shared H100.", "checks of the proposed structures with the learned potential PET-MAD and D3(BJ) (81 atoms): 11 s on 8 vCPUs (AMD EPYC).", "search for an intact product with the learned potential PET-MAD and D3(BJ) (81 atoms): 292 s on 16 vCPUs (AMD EPYC).", "HSE06-D3(BJ) single point, with a search for lower electronic states (81 atoms): 491 s on 16 vCPUs (Intel Xeon)."]}